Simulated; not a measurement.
{"formula": "TlGeVI6", "space_group": "P312", "property": "orbital make-up of the electronic states", "method": {"name": "r²SCAN+U+rVV10 (U = 1 eV on V), with Löwdin's projections of the states", "program": "our DFT code", "known_error": "In our tests on eleven compounds of Cr to Ni, VASP's U, which acts on other orbitals than our DFT code's, gave the d states 1 to 9 points more of the valence edge, in one made the lowest empty state another band's, and moved the d states' centre up by up to 0.4 eV and the anion's p down by up to 0.6 in the five where those were compared, while another choice of orbitals often changes a share by 10 to 60% of itself."}, "notes": ["Our DFT code projects the states on free atoms' orbitals, made orthogonal by Löwdin's method, and our own script averages over energy, so counts and shares are approximate.", "A shell's centre is the mean energy of the middle 80% of its filled states, over all its element's atoms, and its marks are the means around their 10% and 90% points. Its count includes its share of the bonds, so a formally empty shell has one too.", "Energies are from the valence-band top, and states are counted down to −17 eV. A shell may have gaps between its marks, so its centre is a mean and needn't be a level. Weight in a distant band can pull a mark far out, and the centre too.", "The U lowers the filled states of the shell that it acts on and raises the empty ones, so these figures depend on its size.", "The shares of the highest filled and the lowest empty state are means over any states that are degenerate with them. Those within 0.3 eV can differ, since a flatter band nearby can outweigh that state.", "The rest of the states lies in shells that aren't named, such as most elements' outer s, or in no orbital, as between the atoms. Most metals' empty p shells aren't projected on, so their neighbours' counts and shares take in part of that weight.", "These states are calculated without spin–orbit coupling, which would split I 5p and Tl 6p.", "The remaining notes are on the crystal's structure and ground state.", "In our tests on five chlorides and bromides, the gap in r²SCAN with a U was up to 1.5 eV too narrow.", "r²SCAN+U+rVV10 can choose the wrong magnetic order, or give one to a crystal that really has none."], "caution": "The crystal's structure or ground state is in some doubt; see the notes after the results.", "structure": {"cell": {"a": 7.356, "c": 7.347}, "sites": [["Tl", "1a", 0, 0, 0], ["Ge", "1d", "1/3", "2/3", 0.5], ["V", "1f", "2/3", "1/3", 0.5], ["I", "6l", 0.3699, 0.0074, 0.278]], "relaxed_in": "r²SCAN+U+rVV10 (U = 1 eV on V)", "starting_structure": "a calculated one from the Alexandria database"}, "values": {"filled_shells": {"Tl 6s": {"electrons_per_atom": 1.9, "centre_eV": -4.27, "lower_mark_eV": -5.4, "upper_mark_eV": -0.7}, "Tl 6p": {"electrons_per_atom": 1.0, "centre_eV": null, "lower_mark_eV": null, "upper_mark_eV": -1.2}, "Ge 4s": {"electrons_per_atom": 1.8, "centre_eV": -7.12, "lower_mark_eV": -11.1, "upper_mark_eV": -0.6}, "Ge 4p": {"electrons_per_atom": 2.0, "centre_eV": null, "lower_mark_eV": null, "upper_mark_eV": -1.8}, "V 3d": {"electrons_per_atom": 3.7, "centre_eV": -1.09, "lower_mark_eV": -2.8, "upper_mark_eV": -0.2}, "I 5p": {"electrons_per_atom": 5.2, "centre_eV": -2.02, "lower_mark_eV": -3.9, "upper_mark_eV": -0.7}}, "shares_within_0.3_eV_of_the_valence_band_top_percent": {"I 5p": 48, "V 3d": 41, "Ge 4s": 7, "Tl 6s": 2, "Tl 6p": 1, "the rest": 1}, "shares_within_0.3_eV_of_the_conduction_band_bottom_percent": {"I 5p": 54, "V 3d": 24, "Ge 4s": 16, "Tl 6p": 2, "Tl 6s": 2, "the rest": 2}, "shares_of_the_highest_filled_state_percent": {"I 5p": 65, "Ge 4s": 16, "Tl 6s": 12, "V 3d": 2, "Ge 4p": 1, "Tl 6p": 1, "the rest": 2}, "shares_of_the_lowest_empty_state_percent": {"I 5p": 50, "V 3d": 31, "Ge 4s": 15, "Tl 6p": 3, "the rest": 2}}, "ground_state": {"method": "r²SCAN+U+rVV10", "program": "our DFT code", "energy_above_hull_meV_per_atom": 74, "magnetic_order": "antiferromagnetic"}, "notes_on_the_results": {"notes": ["Part of Tl 6p lies far down, among the s bands, which pull its lower mark down to −12.5 eV, and can pull its centre too, which comes out at −4.23 eV, so neither is given as a value.", "Part of Ge 4p lies far down, among the s bands, which pull its lower mark down to −12.3 eV, and can pull its centre too, which comes out at −4.35 eV, so neither is given as a value.", "The remaining notes are on the crystal's structure and ground state.", "The electrons with a U may settle in several states, and this is the lowest that a search found in this cell.", "The ground state's band edges weren't searched for again with spin–orbit coupling, so its gap with that may be too wide."]}, "run_times": {"this_property": ["Our DFT code, r²SCAN+U+rVV10 single point with density of states (18 atoms, 75 k-points, 324-point k-mesh for the density of states, spin-polarised): 6.5 min on 16 vCPUs (Intel Xeon)."]}}